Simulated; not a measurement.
{"formula": "Cs3MgH5", "space_group": "I4/mcm", "property": "surface energy and band edges", "of": {"face": "(1 0 1)", "termination": "half a plane of H, with H at 0.26 Å and Cs at 1.25 Å beneath it as cut"}, "method": {"name": "r²SCAN on a slab, with HSE06 for the band edges that are marked so", "program": "dft", "known_error": "In our tests on ten faces, ionisation energies were on average 0.4 eV off in HSE06 and 0.8 in r²SCAN, and up to 1.1 and 1.7 too low (MgO), and seven faces' affinities 0.3 and 0.4 eV off on average, and up to 0.9 and 1.2; the surface energy is untested."}, "notes": ["The band edges are the crystal's own, and leave out the face's states in the gap.", "The cut leaves half of one plane on each side, and a face that ends in a whole plane can have very different values.", "The cut breaks 20.5 Cs–H (3.06 to 3.47 Å) bonds per nm², for the two new faces together.", "The slab is bare and stoichiometric. A learned potential (PET-OMat) chose its cut and starting positions, from which r²SCAN relaxed it, with its middle held. A reconstruction may have been missed.", "The remaining notes are on the crystal's structure and ground state.", "The gap in r²SCAN is typically 20 to 30% too narrow, by our tests."], "structure": {"cell": {"a": 8.327, "c": 12.77}, "sites": [["Cs", "4a", 0, 0, 0.25], ["Cs", "8h", 0.1792, 0.6792, 0], ["Mg", "4b", 0, 0.5, 0.25], ["H", "4c", 0, 0, 0], ["H", "16l", 0.1256, 0.6256, 0.3373]], "relaxed_in": "r²SCAN", "starting_structure": "a measured one, of the deuterated compound, from the Crystallography Open Database", "slab": {"atoms": 108, "thickness_A": 20.9, "surface_cell": {"a": 8.69, "b": 14.63, "gamma": 92.7}}}, "values": {"surface_energy_J_per_m2": 0.23, "ionisation_energy_eV": 3.91, "electron_affinity_eV": 0.94, "ionisation_energy_hse06_eV": 4.36, "electron_affinity_hse06_eV": 0.82, "gap_at_face_eV": 2.62, "filled_surface_states_above_valence_top_eV": 0.35, "tensile_surface_stress_averaged_over_directions_N_per_m": 0.0, "outer_atoms_move_out_from_slab_middle_A": {"H": -0.29}}, "ground_state": {"method": "r²SCAN", "program": "dft", "energy_above_hull_meV_per_atom": 0, "magnetic_order": "none"}, "run_times": {"this_property": ["The learned potential PET-OMat, first guess at the structure, which DFT may not use (18 atoms): 10 s on 4 vCPUs (AMD EPYC).", "The learned potential PET-OMat, screening and relaxations of candidate slabs, 3 runs (at most 128 atoms): from 2.2 min (1 face) to 8.6 min (12 faces) on 16 vCPUs (AMD EPYC), summing to 14 min.", "r²SCAN relaxation in a fixed cell, 8 runs (4 k-points, cell with vacuum): from 19 s (54 atoms, 4 steps) to 45 s (108 atoms, 4 steps) on 16 vCPUs (AMD EPYC), summing to 3.5 min.", "r²SCAN single point, 15 runs: from 7 s (36 atoms, 30 k-points) to 5.7 min (108 atoms, 28 k-points, cell with vacuum) on 16 vCPUs (AMD EPYC), summing to 13 min.", "r²SCAN single point, 5 runs: from 9 s (18 atoms, 36 k-points) to 31 s (36 atoms, 4 k-points, cell with vacuum) on 4 vCPUs (AMD EPYC), summing to 91 s.", "r²SCAN single point with band energies, 4 runs (cell with vacuum): from 38 s (54 atoms, 9 k-points, bands at 13 k-points) to 1.9 min (108 atoms, 6 k-points, bands at 17 k-points) on 16 vCPUs (AMD EPYC), summing to 4.5 min.", "r²SCAN single point with band energies, 2 runs (18 atoms, bands at 1 k-point): 8 s (16 k-points) and 9 s (3×3×3 k-mesh) on 4 vCPUs (AMD EPYC).", "HSE06 single point, 5 runs: from 7 s (18 atoms, 3×3×3 k-mesh) to 54 s (72 atoms, 2 k-points, cell with vacuum) on 16 vCPUs (AMD EPYC), summing to 2.8 min.", "Together these used 10 vCPU-hours.", "These runs were for 5 cuts of its faces together."]}}